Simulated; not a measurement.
{"formula": "Yb5Pd2", "space_group": "C2/c", "property": "orbital make-up of the electronic states", "method": {"name": "r²SCAN, with Löwdin's projections of the states", "program": "our DFT code", "known_error": "In our tests on 61 crystals, our DFT code and VASP agreed within 0.05 eV on a centre and 1 point on a share nine times in ten, but another choice of orbitals often changes a share by 10 to 60% of itself, and typically moves a centre by 0.1 eV, or by 0.3 for an early metal's d and 0.7 for a metal's p."}, "notes": ["Our DFT code projects the states on free atoms' orbitals, made orthogonal by Löwdin's method, and our own script averages over energy, so counts and shares are approximate.", "A shell's centre is the mean energy of the middle 80% of its filled states, over all its element's atoms, and its marks are the means around their 10% and 90% points. Its count includes its share of the bonds, so a formally empty shell has one too.", "Energies are from the Fermi level, and states are counted down to −12 eV, or −17 for Yb 5d. A shell may have gaps between its marks, so its centre is a mean and needn't be a level. Weight in a distant band can pull a mark far out, and the centre too.", "Densities of states are of both spins, and are converged to about 5%, except beside narrow peaks and in dips. Those at the Fermi level are averaged over about 0.1 eV, so beside a steep edge they take in its tail.", "The rest of the states lies in shells that aren't named, such as most elements' outer s, or in no orbital, as between the atoms. Most metals' empty p shells aren't projected on, so their neighbours' counts and shares take in part of that weight.", "The d shell of Yb is wide enough to take in part of the neighbours' states, so its weight in the filled states and at the Fermi level can be too high.", "These states are calculated without spin–orbit coupling, which would split Yb 4f.", "The remaining notes are on the crystal's structure and ground state.", "r²SCAN binds trivalent Yb too weakly, by about 0.6 eV for each Yb atom beyond its usual error, and divalent YbCl₂ by 0.4, in our tests against measurement. It also puts Yb's filled 4f levels too high, which narrows the gap of a compound of divalent Yb or closes it."], "caution": "The crystal's structure or ground state is in some doubt; see the notes after the results.", "structure": {"cell": {"a": 15.99, "b": 6.431, "c": 7.491, "beta": 97.37}, "sites": [["Yb", "4e", 0, 0.0866, 0.25], ["Yb", "8f", 0.0916, 0.386, 0.9208], ["Yb", "8f", 0.2185, 0.0827, 0.316], ["Pd", "8f", 0.1095, 0.2037, 0.5796]], "relaxed_in": "r²SCAN", "starting_structure": "a calculated one from the Materials Project"}, "values": {"filled_shells": {"Yb 5d": {"electrons_per_atom": 1.5, "centre_eV": -1.94, "lower_mark_eV": -3.8, "upper_mark_eV": -0.3}, "Yb 4f": {"electrons_per_atom": 13.8, "centre_eV": -0.29, "lower_mark_eV": -0.4, "upper_mark_eV": -0.2}, "Pd 4d": {"electrons_per_atom": 9.3, "centre_eV": -3.49, "lower_mark_eV": -3.8, "upper_mark_eV": -3.1}}, "states_at_the_fermi_level_per_eV_per_atom": 0.84, "mean_states_per_eV_per_atom_in_ranges_from_the_fermi_level": {"−1.5 to 0 eV": 6.98, "−0.3 to 0 eV": 18.4, "0 to 0.3 eV": 0.72, "0 to 1.5 eV": 0.97}, "shares_at_the_fermi_level_percent": {"Yb 4f": 55, "Yb 5d": 33, "Pd 4d": 3, "the rest": 9}, "states_at_the_fermi_level_per_eV_per_atom_of_its_element": {"Yb 5d": 0.39, "Yb 4f": 0.65, "Pd 4d": 0.097}}, "ground_state": {"method": "r²SCAN", "program": "our DFT code", "energy_above_hull_meV_per_atom": 0, "magnetic_order": "none"}, "notes_on_the_results": {"notes": ["Within 1.5 eV of the Fermi level the density of states, per eV and atom and averaged over about 0.1 eV, is highest (43.00) at −0.30 eV. It stays above half of that from −0.42 to −0.18 eV. Within 1.5 eV of the Fermi level it is lowest (0.38) at −1.40 eV.", "The remaining notes are on the crystal's structure and ground state.", "Spin–orbit coupling takes the ground state's density of states at the Fermi level from 0.84 to 5.55 per eV per atom. So large a change may come from a sharp peak, and is then unreliable."]}, "run_times": {"this_property": ["Our DFT code, r²SCAN single point with density of states (14 atoms, 180 k-points, 1,089-point k-mesh for the density of states): 3.5 min on 16 vCPUs (AMD EPYC)."]}}